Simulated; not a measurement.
{"film": "amorphous In–Ga–Zn oxide (In:Ga:Zn = 1:3:2)", "defect": "one added H", "series": "Added H atoms in amorphous In–Ga–Zn oxide (In:Ga:Zn = 1:3:2), from site to site", "method": "Plane-wave PAW DFT in our DFT code, at the one k-point (¼, ¼, ¼) and at the film's own fixed lattice. r²SCAN found the structures, with the middle of a smooth cutoff at 330 eV in the searches and then at 540 eV. HSE06, DD-PBE0 and HISS are single points at those structures, at 510 eV. DD-PBE0 has 1/ε∞ = 0.294 of exact exchange, by the film's calculated ε∞, and HISS is a double range-separated hybrid. An even number of electrons was relaxed without spin, and then tested for a lower magnetic state in r²SCAN, but in the hybrids only at saddles with a narrow gap. \"HSE06, relaxed\" is no single point, but has each structure converged again in HSE06. At each charge DFT relaxed starting structures about the site, and for a full shell that stayed there a learned potential proposed more. The lowest form at the site was taken, which needn't be the lowest in the cell. Where hops were searched, it then settled, step by step, into any lower minimum that it reaches with its electrons kept, either over less than 0.2 eV or, if that minimum is no hop away, by a way no higher than its lowest hop. Values are for the settled form unless they say otherwise. H was searched throughout one sphere, of radius 3.5 Å about an O, so its forms lie at different places. At +1 it's a hydroxyl. At −1 it was searched as H⁻ on metal, and separately as a hydroxyl beside two electrons that metals trap within 4.2 Å of the H, and a level takes the lower of those in each method unless it says otherwise. That second search mostly began by drawing two metals together as the O between them made way. It had no learned potential, hops or settling, so how fast its form arises is unknown, and charge 0 wasn't started from it. A hop moves an O or H by over 1.5 Å to another site, or changes what an H is bonded to. It keeps any trapped electrons at every minimum and saddle on its way, and in r²SCAN has a barrier back of at least 0.15 eV. Its barrier is r²SCAN's highest saddle over the start, with no zero-point energy or correction for images. Where it has several, those within 0.1 eV of that one were tested too, and some lower ones, as where its prefactor is large. Its rate adds the waiting time over any of them that lengthens the wait by a quarter or more in some method. An untested one may still be the slowest. A rate is along that one way, and counts no time in any minimum but the start. A hop's end may fall further. A single hop may be undone, so these aren't the activation energies of diffusion. Climbing-image nudged elastic bands (NEBs) ran towards the likeliest neighbouring minima. A saddle was sought at each hump, and any that converged was relaxed down both sides, until saddles, or NEBs with no hump, joined the two ends, or a few rounds had run. The lowest hops found are given, with each sort of end in turn. Rates are from harmonic transition-state theory with quantum modes and no thermal expansion, times Skodje and Truhlar's tunnelling factor for a parabolic barrier. A prefactor is one saddle's rate divided by exp(−barrier/kT), so it includes the zero-point energy, which the barrier leaves out. Every method's rate has r²SCAN's prefactor, in which any other mode within 15 cm⁻¹ of zero counts as 15. The modes are the whole cell's, at the lower cutoff. Structures and charges are r²SCAN's. In, Ga and Zn count as bonded to O within 2.65, 2.35 and 2.5 Å, and to H within 2.45, 2.2 and 2.25. A bond to O is broken or made if it passes that by 0.15 Å on both sides. Coordinates are in Å from the O, the vacant site, the H or the middle of two H.", "film's_making": "The film is modelled by 8 cubic, periodic and stoichiometric cells of 168 atoms, with no surface and no hydrogen of their own. A learned potential cooled each from a melt, at 10 K/ps from 1,900 to 700 K, at no pressure. r²SCAN relaxed the cells to zero pressure, though a cube keeps a shear stress of about 1 GPa, and aged them: it put a vacancy (neutral, and +2) or a proton at each O, or a hydride beside each metal atom, relaxed, undid that and relaxed again, and kept any form that was over 0.04 eV lower with no O–O or metal–metal bond. A wider search can still find lower ones. A sputtered or ALD film isn't made so, and its structure may differ.", "known_errors": "At 34 sites r²SCAN's search was repeated with twice the effort and another seed. Of their 50 lowest barriers, 37 stayed within 0.05 eV. The rest moved by a median of 24%, and three several-fold, mostly as the defect began in another form. At the full cutoff and with opposite finite differences, 12 hops' r²SCAN prefactors moved by 0.08 of a decade (root mean square; 20%), but the harmonic approximation itself wasn't tested. Converged again in cells eight times as large, in r²SCAN at the lower cutoff, 61 barriers moved by 0.10 eV (root mean square; 12% of their mean), and most where the defect rearranges the film widely. Nine more had saddles whose filled level lay over r²SCAN's conduction edge or within 0.3 eV of it, and at least four of those ionised. Even with their electrons kept at the defect, the nine fell by 25% on average (17% in HSE06 at those structures), and two by over 75%. At the same structures, 31 r²SCAN barriers differed in VASP by 0.05 eV (root mean square; 6%). Against the RPA at the same structures, 36 barriers of defects with H were on average 12% lower in r²SCAN, and 7 to 8% in HSE06 and DD-PBE0, while HISS's scattered by 12%. For 24 of bare vacancies, the root mean square difference was 5% in HSE06 and DD-PBE0, 10% in r²SCAN and 14% in HISS. ", "lab_check": "We found no measurement of single hops in a film, or of H⁻'s, so only H⁺'s long-range diffusion was tested. For H⁺ in crystalline In₂O₃, HSE06's diffusivity at 450 °C was 6 times the measured one, within our bar of 30 times, but its activation energy was 44% (0.21 eV) too high, which misses our bar of 25%. In amorphous InGaZnO₄, HSE06's diffusivity (a geometric mean of eight cells) was off from four measured ones by a factor of 12 (from the logarithms' root mean square), within the bar of 30, being about 12 times too low at 100 °C and 19 times too high at 400. Its activation energy was 54% (0.44 eV) over the slope through those four, which misses the bar of 25%, and the other methods' were 46 to 68% over. The search was widened after the first comparison, in which HSE06 had a factor of 14 and 61%. The four are from one study, by way of a later paper's figure, of films rich in H whose ratio we took to be 1:1:1, and don't lie on one line: deuterium's slope up to 200 °C is 0.89 eV, and H's from 300 °C is 1.29. In crystalline ZnO, where we set no bar as measured slopes disagree, HSE06's diffusivity at 300 °C was about 85 times two measured ones, which traps may lower. Models of films' anneals and transistors' drift that were built on like calculations have missed their tests against measurements.", "cell": {"atoms": "In12 Ga36 Zn24 O96", "side_Å": 12.93, "film's_density_g/cm³": 5.48}, "site": "cell 7, site 116, an O that was chosen at random, apart from its cell's others", "charges": [{"charge": "+1", "start": {"hydrogen_is": "a hydroxyl", "hydrogen": [{"nearest_O_Å": 0.986, "next_O_Å": 1.76, "between_those_O_Å": 2.73, "nearest_O's_metals": "In at 2.09 Å (5 O), In at 2.16 Å (6 O)", "Bader_charge_e": 0.6}]}, "search": "16 relaxations at neighbouring places, 32 NEBs and 38 saddles", "hops": [{"hop": "the proton moves to another O", "saddles_on_the_way": 3, "H_moves_Å": [3.8], "film's_change": {"furthest_move": "O by 1.14 Å", "move_over_0.5_Å": "2 O", "bonds_broken": "1 Zn–O", "bonds_made": "1 Zn–O"}, "saddle": {"its_unstable_mode_moves_most": "H", "hydrogen": [{"nearest_O_Å": 1.17, "next_O_Å": 1.3, "between_those_O_Å": 2.45, "nearest_O's_metals": "Ga at 1.85 Å (4 O), Ga at 1.88 Å (4 O)", "Bader_charge_e": 0.62}], "atoms_within_3.5_Å_of_the_moving_H_xyz": "H 0.00 0.00 0.00; O 0.31 0.41 1.05; O -0.07 -0.63 -1.13; Zn -1.07 -2.01 0.69; Ga 2.13 0.16 1.27; In 1.46 0.51 -2.18; O -2.09 1.24 -1.25; Ga -0.50 0.26 2.74; In -2.02 -0.96 -1.91; O 2.85 0.71 -0.38; O -1.57 -1.16 2.30; O 0.40 2.35 -2.20; O 2.33 -1.64 1.61; O -2.71 -2.09 -0.25", "imaginary_wavenumber_cm⁻¹": 779}, "end": {"hydrogen_is": "a hydroxyl", "hydrogen": [{"nearest_O_Å": 0.982, "next_O_Å": 1.98, "between_those_O_Å": 2.84, "nearest_O's_metals": "Ga at 1.89 Å (4 O), Ga at 1.92 Å (4 O)", "Bader_charge_e": 0.62}]}, "end_over_the_start_eV": {"r²SCAN": 0.38, "HSE06": 0.42, "DD-PBE0": 0.44, "HISS": 0.46, "HSE06, relaxed": 0.42}, "barrier_eV": {"r²SCAN": 0.53, "HSE06": 0.58, "DD-PBE0": 0.61, "HISS": 0.65, "HSE06, relaxed": 0.59}, "barrier's_range_across_methods": {"eV": 0.12, "percent_of_their_mean": 20}, "zero-point_change_eV": -0.15, "other_saddles_that_slow_it": [{"over_r²SCAN's_highest_eV": {"r²SCAN": -0.21, "HSE06": -0.24, "DD-PBE0": -0.26, "HISS": -0.29}, "imaginary_wavenumber_cm⁻¹": 448, "zero-point_change_eV": -0.04, "prefactor_THz": {"100 °C": 25.0, "250 °C": 22.0, "400 °C": 21.0}}], "rates": {"100 °C": {"prefactor_THz": 2900.0, "log10_of_the_rate_per_second": {"r²SCAN": 8.2, "HSE06": 7.6, "DD-PBE0": 7.2, "HISS": 6.6, "HSE06, relaxed": 7.5}, "range_in_decades": 1.5, "H's_rate_over_D's": 2.9}, "250 °C": {"prefactor_THz": 990.0, "log10_of_the_rate_per_second": {"r²SCAN": 9.7, "HSE06": 9.3, "DD-PBE0": 9.1, "HISS": 8.7, "HSE06, relaxed": 9.2}, "range_in_decades": 1.0, "H's_rate_over_D's": 2.1}, "400 °C": {"prefactor_THz": 560.0, "log10_of_the_rate_per_second": {"r²SCAN": 10.5, "HSE06": 10.2, "DD-PBE0": 10.1, "HISS": 9.8, "HSE06, relaxed": 10.2}, "range_in_decades": 0.7, "H's_rate_over_D's": 1.8}}, "notes": ["Its rates, and H's over D's (in r²SCAN), count the other saddle given too, while the barrier and the prefactor beside them are those of r²SCAN's highest alone. A height over it is from single points at both saddles, as the search left them, with spin tested only at a narrow gap. Relaxed HSE06 takes HSE06's."]}, {"hop": "the proton moves to another O", "saddles_on_the_way": 1, "H_moves_Å": [1.97], "film's_change": {"furthest_move": "O by 0.68 Å", "move_over_0.5_Å": "1 O and 2 In", "bonds_broken": "1 In–O", "bonds_made": "2 Zn–O"}, "saddle": {"its_unstable_mode_moves_most": "H", "hydrogen": [{"nearest_O_Å": 1.221, "next_O_Å": 1.24, "between_those_O_Å": 2.46, "nearest_O's_metals": "In at 2.05 Å (4 O), In at 2.15 Å (5 O)", "Bader_charge_e": 0.6}], "atoms_within_3.5_Å_of_the_moving_H_xyz": "H 0.00 0.00 0.00; O 0.37 1.14 0.21; O -0.50 -1.12 -0.17; Ga 1.21 -1.73 -0.45; In -1.63 1.61 0.19; O -1.88 0.29 1.83; O 1.78 -0.75 -1.90; Zn -0.16 0.53 2.75; O 2.46 -1.14 0.82; Zn -1.94 -1.71 1.29; In 2.09 2.39 -0.12; O 0.67 -1.28 2.92; Ga 0.51 -0.77 -3.23; O -0.48 0.78 -3.31", "imaginary_wavenumber_cm⁻¹": 1016}, "end": {"hydrogen_is": "a hydroxyl", "hydrogen": [{"nearest_O_Å": 0.989, "next_O_Å": 1.76, "between_those_O_Å": 2.73, "nearest_O's_metals": "Ga at 1.86 Å (4 O), Zn at 2.13 Å (5 O), In at 2.56 Å (5 O)", "Bader_charge_e": 0.59}]}, "end_over_the_start_eV": {"r²SCAN": 0.81, "HSE06": 0.78, "DD-PBE0": 0.79, "HISS": 0.82, "HSE06, relaxed": 0.78}, "barrier_eV": {"r²SCAN": 1.01, "HSE06": 1.02, "DD-PBE0": 1.04, "HISS": 1.11, "HSE06, relaxed": 1.02}, "barrier's_range_across_methods": {"eV": 0.1, "percent_of_their_mean": 9}, "zero-point_change_eV": -0.15, "rates": {"100 °C": {"prefactor_THz": 4300.0, "log10_of_the_rate_per_second": {"r²SCAN": 1.9, "HSE06": 1.9, "DD-PBE0": 1.5, "HISS": 0.6, "HSE06, relaxed": 1.9}, "range_in_decades": 1.3, "H's_rate_over_D's": 3.9}, "250 °C": {"prefactor_THz": 1300.0, "log10_of_the_rate_per_second": {"r²SCAN": 5.3, "HSE06": 5.3, "DD-PBE0": 5.0, "HISS": 4.4, "HSE06, relaxed": 5.3}, "range_in_decades": 0.9, "H's_rate_over_D's": 2.7}, "400 °C": {"prefactor_THz": 680.0, "log10_of_the_rate_per_second": {"r²SCAN": 7.2, "HSE06": 7.2, "DD-PBE0": 7.0, "HISS": 6.5, "HSE06, relaxed": 7.2}, "range_in_decades": 0.7, "H's_rate_over_D's": 2.2}}}, {"hop": "the proton moves to another O", "saddles_on_the_way": 2, "H_moves_Å": [3.88], "film's_change": {"furthest_move": "O by 0.85 Å", "move_over_0.5_Å": "4 O and 1 Ga", "bonds_broken": "1 In–O and 1 Ga–O", "bonds_made": "1 In–O, 1 Ga–O and 2 Zn–O"}, "saddle": {"its_unstable_mode_moves_most": "H", "hydrogen": [{"nearest_O_Å": 1.171, "next_O_Å": 1.28, "between_those_O_Å": 2.45, "nearest_O's_metals": "Ga at 1.87 Å (4 O), In at 2.11 Å (5 O)", "Bader_charge_e": 0.58}], "atoms_within_3.5_Å_of_the_moving_H_xyz": "H 0.00 0.00 0.00; O -0.61 0.84 -0.55; O 0.59 -0.90 0.70; Ga -0.49 1.99 0.92; In -1.28 -1.49 1.20; In 0.37 0.34 -2.35; In 2.39 0.15 0.83; O -1.19 0.77 2.16; O 2.24 -0.03 -1.46; O 1.34 1.97 1.23; O -0.35 -1.70 -2.36", "imaginary_wavenumber_cm⁻¹": 582}, "end": {"hydrogen_is": "a hydroxyl", "hydrogen": [{"nearest_O_Å": 0.969, "next_O_Å": 2.44, "between_those_O_Å": 3.1, "nearest_O's_metals": "Ga at 1.98 Å (4 O), In at 2.21 Å (5 O)", "Bader_charge_e": 0.58}]}, "end_over_the_start_eV": {"r²SCAN": 0.6, "HSE06": 0.68, "DD-PBE0": 0.74, "HISS": 0.86, "HSE06, relaxed": 0.66}, "barrier_eV": {"r²SCAN": 1.2, "HSE06": 1.24, "DD-PBE0": 1.29, "HISS": 1.38, "HSE06, relaxed": 1.22}, "barrier's_range_across_methods": {"eV": 0.18, "percent_of_their_mean": 14}, "zero-point_change_eV": -0.14, "other_saddles_that_slow_it": [{"over_r²SCAN's_highest_eV": {"r²SCAN": -0.01, "HSE06": 0.02, "DD-PBE0": 0.02, "HISS": 0.05}, "imaginary_wavenumber_cm⁻¹": 76, "zero-point_change_eV": -0.07, "prefactor_THz": {"100 °C": 840.0, "250 °C": 740.0, "400 °C": 710.0}}], "rates": {"100 °C": {"prefactor_THz": 4000.0, "log10_of_the_rate_per_second": {"r²SCAN": -1.3, "HSE06": -2.2, "DD-PBE0": -2.8, "HISS": -4.4, "HSE06, relaxed": -1.9}, "range_in_decades": 3.1, "H's_rate_over_D's": 1.5}, "250 °C": {"prefactor_THz": 1500.0, "log10_of_the_rate_per_second": {"r²SCAN": 3.1, "HSE06": 2.6, "DD-PBE0": 2.1, "HISS": 1.0, "HSE06, relaxed": 2.8}, "range_in_decades": 2.1, "H's_rate_over_D's": 1.5}, "400 °C": {"prefactor_THz": 940.0, "log10_of_the_rate_per_second": {"r²SCAN": 5.6, "HSE06": 5.2, "DD-PBE0": 4.9, "HISS": 4.0, "HSE06, relaxed": 5.4}, "range_in_decades": 1.6, "H's_rate_over_D's": 1.5}}, "notes": ["Its rates, and H's over D's (in r²SCAN), count the other saddle given too, while the barrier and the prefactor beside them are those of r²SCAN's highest alone. A height over it is from single points at both saddles, as the search left them, with spin tested only at a narrow gap. Relaxed HSE06 takes HSE06's."]}]}, {"charge": "−1", "start": {"hydrogen_is": "H on metal", "hydrogen": [{"nearest_O_Å": 2.425, "its_metals": "Zn at 1.83 Å (4 O), In at 1.97 Å (5 O)", "Bader_charge_e": -0.45}]}, "search": "42 relaxations at neighbouring places, 21 NEBs and 24 saddles", "ionising": "It can give electrons to the conduction band, as it becomes a hydroxyl. In r²SCAN the lowest such way found has its top 1.08 eV over the start. That is only an upper bound, and has no rate, since the band lies well over its true edge at this k-point.", "hops": [{"hop": "H moves among the metals", "saddles_on_the_way": 1, "H_moves_Å": [3.89], "film's_change": {"furthest_move": "Zn by 0.85 Å", "move_over_0.5_Å": "1 Zn", "bonds_broken": "1 Zn–O", "bonds_made": "1 Zn–O"}, "saddle": {"its_unstable_mode_moves_most": "H", "hydrogen": [{"nearest_O_Å": 2.41, "its_metals": "Zn at 1.61 Å (3 O)", "Bader_charge_e": -0.43}], "atoms_within_3.5_Å_of_the_moving_H_xyz": "H 0.00 0.00 0.00; Zn 1.13 -1.04 -0.48; O -0.15 1.00 2.19; In -1.03 -0.95 2.18; O -0.13 -2.42 -1.04; Ga -0.95 2.23 1.12; O -1.93 -0.10 -2.00; O 2.56 -0.93 0.85; Zn -0.97 1.52 -2.32; O -0.89 2.72 -0.68; O 1.92 -0.71 -2.33; Ga -1.16 -1.67 -2.41; O -2.89 -0.95 1.06; Zn 1.54 0.40 2.89; O -2.74 1.71 1.28; Ga 2.31 1.07 -2.40", "imaginary_wavenumber_cm⁻¹": 295}, "end": {"hydrogen_is": "H on metal", "hydrogen": [{"nearest_O_Å": 2.563, "its_metals": "Zn at 1.65 Å (3 O), Zn at 2.02 Å (4 O)", "Bader_charge_e": -0.46}]}, "end_over_the_start_eV": {"r²SCAN": 0.2, "HSE06": 0.23, "DD-PBE0": 0.24, "HISS": 0.28}, "barrier_eV": {"r²SCAN": 0.65, "HSE06": 0.68, "DD-PBE0": 0.68, "HISS": 0.66, "HSE06, relaxed": 0.68}, "barrier's_range_across_methods": {"eV": 0.04, "percent_of_their_mean": 6}, "zero-point_change_eV": -0.01, "rates": {"100 °C": {"prefactor_THz": 9.8, "log10_of_the_rate_per_second": {"r²SCAN": 4.2, "HSE06": 3.8, "DD-PBE0": 3.8, "HISS": 4.1, "HSE06, relaxed": 3.7}, "range_in_decades": 0.5, "H's_rate_over_D's": 1.3}, "250 °C": {"prefactor_THz": 10.0, "log10_of_the_rate_per_second": {"r²SCAN": 6.8, "HSE06": 6.4, "DD-PBE0": 6.4, "HISS": 6.6, "HSE06, relaxed": 6.4}, "range_in_decades": 0.4, "H's_rate_over_D's": 1.2}, "400 °C": {"prefactor_THz": 10.0, "log10_of_the_rate_per_second": {"r²SCAN": 8.2, "HSE06": 7.9, "DD-PBE0": 7.9, "HISS": 8.1, "HSE06, relaxed": 7.9}, "range_in_decades": 0.3, "H's_rate_over_D's": 1.2}}, "notes": ["At the end, relaxing in HSE06 led to another structure, with a move of 0.6 Å, so that has no value."]}, {"hop": "from H on metal to a hydroxyl", "saddles_on_the_way": 2, "H_moves_Å": [3.02], "film's_change": {"furthest_move": "O by 1.00 Å", "move_over_0.5_Å": "2 O and 1 Zn", "bonds_broken": "1 In–O and 1 Zn–O", "bonds_made": "2 Zn–O"}, "saddle": {"its_unstable_mode_moves_most": "H", "hydrogen": [{"nearest_O_Å": 1.389, "next_O_Å": 2.68, "between_those_O_Å": 2.82, "nearest_O's_metals": "Ga at 1.87 Å (4 O), Zn at 2.08 Å (4 O), In at 2.44 Å (5 O)", "its_metals": "In at 1.90 Å (4 O), Zn at 2.12 Å (4 O)", "Bader_charge_e": 0.03}], "atoms_within_3.5_Å_of_the_moving_H_xyz": "H 0.00 0.00 0.00; O 0.71 1.19 0.13; In -1.09 -1.31 0.83; Zn 1.51 -0.18 1.48; Ga -0.81 2.20 -0.25; O 2.48 -0.98 -0.27; O 0.53 -1.66 2.28; Zn 1.58 -1.68 -1.86; O -2.55 1.55 0.04; O -0.16 -2.41 -2.17; In 3.06 1.03 -0.51; O -3.08 -1.14 -0.16; O -2.38 -0.34 2.36", "imaginary_wavenumber_cm⁻¹": 1078}, "end": {"hydrogen_is": "a hydroxyl", "hydrogen": [{"nearest_O_Å": 0.978, "next_O_Å": 2.51, "between_those_O_Å": 2.89, "nearest_O's_metals": "Ga at 1.90 Å (4 O), Zn at 2.24 Å (4 O)", "Bader_charge_e": 0.52}], "trapped_electrons": {"of_the_highest_filled_level": "In with 4 O has 22% (and gains 0.70 e)"}}, "end_over_the_start_eV": {"r²SCAN": 0.52, "HSE06": 0.57, "DD-PBE0": 0.69, "HISS": 0.88, "HSE06, relaxed": 0.53}, "barrier_eV": {"r²SCAN": 1.03, "HSE06": 1.09, "DD-PBE0": 1.16, "HISS": 1.29, "HSE06, relaxed": 1.09}, "barrier's_range_across_methods": {"eV": 0.27, "percent_of_their_mean": 24}, "zero-point_change_eV": -0.06, "rates": {"100 °C": {"prefactor_THz": 110.0, "log10_of_the_rate_per_second": {"r²SCAN": 0.2, "HSE06": -0.7, "DD-PBE0": -1.6, "HISS": -3.4, "HSE06, relaxed": -0.7}, "range_in_decades": 3.6, "H's_rate_over_D's": 2.6}, "250 °C": {"prefactor_THz": 52.0, "log10_of_the_rate_per_second": {"r²SCAN": 3.8, "HSE06": 3.2, "DD-PBE0": 2.6, "HISS": 1.3, "HSE06, relaxed": 3.2}, "range_in_decades": 2.6, "H's_rate_over_D's": 1.9}, "400 °C": {"prefactor_THz": 39.0, "log10_of_the_rate_per_second": {"r²SCAN": 5.9, "HSE06": 5.4, "DD-PBE0": 4.9, "HISS": 3.9, "HSE06, relaxed": 5.4}, "range_in_decades": 2.0, "H's_rate_over_D's": 1.6}}, "notes": ["At the end, in r²SCAN and HSE06, the highest filled level lies over the conduction edge or within 0.3 eV of it, so in a larger cell the band may take its electrons."]}], "notes": ["It also shifts to and from a neighbouring place, over less than 0.2 eV and with too low a barrier back to count as a hop."]}], "note_on_the_runs": "A run of rough relaxations has up to four, with the time of all and the steps of the longest.", "run_times": ["rough r²SCAN relaxations of a search, in our DFT code, 16 runs (169 atoms): 118 to 514 s each on 8 vCPUs (AMD EPYC, Intel Xeon).", "rough r²SCAN bands, with their saddles and descents, in our DFT code, 53 runs (169 atoms): 125 to 2,266 s each on 8 vCPUs (AMD EPYC, Intel Xeon).", "r²SCAN saddle search and single point, in our DFT code, 6 runs (169 atoms): 275 to 378 s each on 8 vCPUs (AMD EPYC).", "single points in HSE06, DD-PBE0, HISS, with the search for lower states, in our DFT code, 10 runs (169 atoms): 37 to 57 s each on one H200.", "HSE06 saddle search and single point, in our DFT code, 4 runs (169 atoms): 28 to 36 s each on one H200.", "r²SCAN relaxation and single point, in our DFT code, 5 runs (169 atoms): 215 to 409 s each on 8 vCPUs (AMD EPYC).", "HSE06 relaxation and single point, in our DFT code, 5 runs (169 atoms): 23 to 33 s each on one H200.", "the whole cell's rough r²SCAN force constants, by finite differences, in our DFT code, 7 runs (169 atoms): 163 to 200 s each on one H200.", "HSE06 saddle search and single point, in our DFT code (169 atoms): 56 s on one H100.", "the whole cell's rough r²SCAN force constants, by finite differences, in our DFT code, 2 runs (169 atoms): 182 to 220 s each on one H100.", "single points in r²SCAN, HSE06, DD-PBE0, HISS, with the search for lower states, in our DFT code, 4 runs (169 atoms): 41 to 65 s each on one H100."]}